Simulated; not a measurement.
{"formula": "HfFe4Ge2", "space_group": "P4_2/mnm", "property": "relaxed structure and formation energy", "method": {"name": "r²SCAN", "program": "dft", "known_error": "On magnetic metals in our tests, it missed measured formation enthalpies by 0.08 eV per atom and volumes by 2% on average. Its competing phases and elements may have used any of our builds. Put on one zero, their energies agreed within 0.13 meV per atom in nine of ten, but about one magnetic run in fifty ended in another state."}, "notes": ["A learned potential took the relaxation's first steps, and DFT finished it. No distortion of lower symmetry was looked for, except any that an order of spins or orbitals brings, so the crystal may be unstable against one.", "The values with spin–orbit coupling rest on a further run, with no atom moved and the spins started along c. All the others leave it out.", "The hull is built from a list of measured and predicted phases of these elements, in the same method. Most of those were relaxed by a learned potential and then loosely by DFT, which in a few left the potential's cell as it was.", "In our tests the cohesive energies of 22 transition metals missed by 0.4 eV per atom on average, and a compound carries its elements' errors in proportion.", "The states at the Fermi level are averaged over about 0.1 eV.", "The formation energy is relative to hcp Hf, ferromagnetic bcc Fe and diamond Ge.", "Our list of phases has no other structure of this formula, so none was compared.", "r²SCAN puts the magnetic metals Cr, Fe and Co too low in energy beside many of their compounds, so one that has been made can seem unstable, most of all where that element is among its competing phases. In our tests, the formation energies of CoSb, Co₂P, Zr₂Co, HfCo₂, FeGe, FeSi and Cr₃Si lay about 0.1 to 0.2 eV per atom above measured ones, but those of Pt's alloys with Cr or Fe (CrPt₃, FePt, FePt₃ and Fe₃Pt) lay about as far below.", "r²SCAN can give a metal moments that are too large, or that the real one lacks, and can choose the wrong order."], "structure": {"cell": {"a": 7.004, "c": 3.983}, "sites": [["Hf", "2a", 0, 0, 0], ["Fe", "8i", 0.1374, 0.6053, 0], ["Ge", "4f", 0.29, 0.29, 0]], "relaxed_in": "r²SCAN", "before_relaxation": {"source": "a calculated one, made by putting other elements into a structure from the Materials Project or the Crystallography Open Database and relaxing it with the learned potential PET-OMat", "space_group": "P4_2/mnm", "cell": {"a": 6.971, "c": 3.831}, "sites": [["Hf", "2a", 0, 0, 0], ["Fe", "8i", 0.1417, 0.5936, 0], ["Ge", "4f", 0.2866, 0.2866, 0]]}}, "values": {"formation_energy_eV_per_atom": -0.185, "energy_above_hull_meV_per_atom": 97, "cohesive_energy_eV_per_atom": 4.87, "band_gap_eV": 0.0, "states_at_fermi_level_per_eV_per_atom": 0.62, "unenhanced_sommerfeld_coefficient_mJ_per_K2_per_mol_of_atoms": 1.46, "density_g_per_cm3": 9.3, "volume_Å3_per_atom": 13.95, "magnetic_order": "ferromagnetic", "kind_of_order_is_decided_in_this_method": true, "net_moment_μB_per_formula_unit": 9.6, "formation_energy_with_spin_orbit_eV_per_atom": -0.184, "band_gap_with_spin_orbit_eV": 0.0, "states_at_fermi_level_with_spin_orbit_per_eV_per_atom": 0.6, "dimensions_of_bonding": 3, "is_polar": false, "nearest_neighbours_Å": {"Fe–Fe": 2.42, "Fe–Ge": 2.43, "Hf–Ge": 2.87}, "neighbours": {"Hf": "6 Ge (2 at 2.87 and 4 at 2.88 Å) and 12 Fe (4 at 2.93 and 8 at 3.31 Å)", "Fe": "6 Fe (1 at 2.42, 1 at 2.55 and 4 at 2.63 Å), 3 Ge (2 at 2.43 and 1 at 2.45 Å) and 3 Hf (1 at 2.93 and 2 at 3.31 Å) [1 more Ge at 3.08 Å]", "Ge": "6 Fe (4 at 2.43 and 2 at 2.45 Å) and 3 Hf (1 at 2.87 and 2 at 2.88 Å)"}, "shortest_distances_of_other_pairs_Å": {"Hf–Hf": 3.98, "Ge–Ge": 3.98}, "lowest_mixture_of_other_formulas": [{"formula": "Fe3Ge", "space_group": "Pm-3m", "share_of_atoms": 0.571, "formation_energy_eV_per_atom": -0.075, "structure_is_from": "the Materials Project"}, {"formula": "HfFeGe", "space_group": "Pnma", "share_of_atoms": 0.429, "formation_energy_eV_per_atom": -0.557, "structure_is_from": "our own calculations"}], "energy_above_that_mixture_meV_per_atom": 97}, "run_times": {"relaxation_and_ground_state": ["The learned potential PET-OMat, first guess at the structure, which DFT may not use (14 atoms): 8 s on 4 vCPUs (AMD EPYC).", "r²SCAN single point, 4 runs (spin-polarised): from 8 s (14 atoms, 48 k-points) to 6.3 min (28 atoms, 256 k-points) on 4 vCPUs, summing to 8.6 min.", "r²SCAN relaxation, 2 runs (spin-polarised): 2.4 min (14 atoms, 216 k-points, 7 steps) and 3.6 min (28 atoms, 96 k-points, 6 steps) on 4 vCPUs (Intel Xeon).", "r²SCAN single point, 8 runs (14 atoms, light settings): from 15 s (160 k-points) to 74 s (160 k-points, spin-polarised) on 4 vCPUs (Intel Xeon), summing to 5.0 min.", "r²SCAN single point, 11 runs (28 atoms, spin-polarised, light settings): from 9 s to 51 s (both of those: 96 k-points) on 16 vCPUs, summing to 4.6 min.", "r²SCAN relaxation, 3 runs (spin-polarised): from 26 s (28 atoms, 108 k-points, 7 steps) to 65 s (14 atoms, 192 k-points, 9 steps) on 16 vCPUs, summing to 2.1 min.", "r²SCAN single point with band energies (14 atoms, 512 k-points, bands at 138 k-points, spin-polarised): 2.2 min on 4 vCPUs (Intel Xeon Platinum 8488C).", "r²SCAN single point with density of states (14 atoms, 108 k-points, 864-point k-mesh for the density of states, spin-polarised): 92 s on 4 vCPUs (Intel Xeon Platinum 8259CL).", "r²SCAN+SOC single point with density of states (14 atoms, 108 k-points, 864-point k-mesh for the density of states): 33 min on 4 vCPUs (Intel Xeon Platinum 8124M).", "Together these used 5.5 vCPU-hours."]}}